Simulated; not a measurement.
{"formula": "Y3Co2B2N3", "space_group": "I4/mmm", "property": "electric field gradients and quadrupole couplings", "method": {"name": "r²SCAN", "program": "dft", "known_error": "In our tests on 74 crystals, none a known magnet or with a U, 83 quadrupole couplings lay typically 10% from the measured ones, but small ones can be far off, and in four salts with nearly degenerate d orbitals Fe's Mössbauer splittings were mostly 1.6 to 3 times too large."}, "notes": ["The gradients are for atoms at rest. Vzz is the tensor's principal value of largest size. A coupling is the size of eQVzz/h, for the isotope's tabulated quadrupole moment Q (Stone, IAEA, INDC(NDS)-0833, 2021). A site's number counts its element's sites in the structure's order.", "The gradients are those of the magnetic state, whose order, uneven filling of the orbitals or slight distortion can give a site a gradient or an asymmetry that the structure's symmetry forbids. Where it makes a site's atoms differ, the largest is given. An NQR line leaves out the hyperfine field of that order, which would split it."], "caution": "The crystal's structure or ground state is in some doubt; see the notes after the results.", "values": {"sites": {"Y1": {"Vzz_1e21_V_per_m2": 0.44, "asymmetry": 0.0}, "Y2": {"Vzz_1e21_V_per_m2": -1.82, "asymmetry": 0.0}, "Co": {"Vzz_1e21_V_per_m2": 3.64, "asymmetry": 0.0, "isotope": "59Co", "quadrupole_coupling_size_MHz": 37.0, "highest_NQR_line_MHz": 7.93}, "B": {"Vzz_1e21_V_per_m2": -0.75, "asymmetry": 0.0, "Vzz_axis": "along c (towards a neighbouring N)", "isotope": "11B", "quadrupole_coupling_size_MHz": 0.737, "highest_NQR_line_MHz": 0.368}, "N1": {"Vzz_1e21_V_per_m2": 0.81, "asymmetry": 0.0, "isotope": "14N", "quadrupole_coupling_size_MHz": 0.4, "highest_NQR_line_MHz": 0.3}, "N2": {"Vzz_1e21_V_per_m2": 0.45, "asymmetry": 0.0, "isotope": "14N", "quadrupole_coupling_size_MHz": 0.222, "highest_NQR_line_MHz": 0.167}}}, "structure": {"cell": {"a": 3.458, "c": 19.902}, "sites": [["Y", "2a", 0, 0, 0], ["Y", "4e", 0, 0, 0.3758], ["Co", "4d", 0, 0.5, 0.25], ["B", "4e", 0, 0, 0.1939], ["N", "2b", 0, 0, 0.5], ["N", "4e", 0, 0, 0.118]], "relaxed_in": "r²SCAN", "starting_structure": "a calculated one from the Alexandria database"}, "ground_state": {"method": "r²SCAN", "program": "dft", "energy_above_hull_meV_per_atom": 0, "magnetic_order": "ferromagnetic", "kind_of_order_is_decided_in_this_method": false}, "notes_on_the_results": {"notes": ["By Löwdin's projections, B's p orbital along the axis of Vzz holds 0.86 electrons, and the two across it 0.89 each on average. These counts move charge from anions to cations, so they compare only between sites with like neighbours, and to about 0.03 electron. In our tests an imbalance of under 0.2 electron followed the gradient poorly.", "At Y1, Y2, Co, N1 and N2, a coarser mesh of k-points may change the gradient by up to a quarter, or by 0.04 × 10²¹ V/m² where it is small.", "The remaining notes are on the crystal's structure and ground state.", "The magnetic order is undecided, since the lowest states are too close to rank with confidence. DFT often gives a metal weak moments that the real one lacks, so this one's may not be real."]}, "run_times": {"this_property": ["r²SCAN single point with electric field gradients, 2 runs (10 atoms, spin-polarised): 37 s (1,600 k-points) and 76 s (3,456 k-points) on 16 vCPUs (AMD EPYC).", "r²SCAN single point (10 atoms, 800 k-points, spin-polarised): 27 s on 16 vCPUs (AMD EPYC).", "Together these used 37 vCPU-minutes."]}}